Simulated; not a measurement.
{"formula": "KGdCdTe3", "space_group": "Cmcm", "property": "electric field gradients and quadrupole couplings", "method": {"name": "r²SCAN+rVV10", "program": "dft", "known_error": "In our tests on 74 crystals, none a known magnet or with a U, 83 quadrupole couplings lay typically 10% from the measured ones, but small ones can be far off, and in four salts with nearly degenerate d orbitals Fe's Mössbauer splittings were mostly 1.6 to 3 times too large."}, "notes": ["The gradients are for atoms at rest. Vzz is the tensor's principal value of largest size. A coupling is the size of eQVzz/h, for the isotope's tabulated quadrupole moment Q (Stone, IAEA, INDC(NDS)-0833, 2021). A site's number counts its element's sites in the structure's order.", "Spin–orbit coupling is left out, which can move the gradients at and beside Gd and Te. In our tests it moved some heavy elements' by next to nothing, and Bi's in Bi₂Se₃ by over half.", "The gradient at Gd is less sure than the known error says: in our tests on three metals, Gd's was 0.4 to 1.6 times the measured one.", "The gradients are those of the magnetic state, whose order, uneven filling of the orbitals or slight distortion can give a site a gradient or an asymmetry that the structure's symmetry forbids. Where it makes a site's atoms differ, the largest is given. An NQR line leaves out the hyperfine field of that order, which would split it.", "The remaining notes are on the crystal's structure and ground state.", "The gap in r²SCAN+rVV10 is typically 20 to 30% too narrow, by our tests.", "With spin–orbit coupling a gap in r²SCAN+rVV10 is usually too narrow, so it needn't be nearer the real one than the gap without.", "r²SCAN+rVV10 can choose the wrong magnetic order, or give one to a crystal that really has none."], "caution": "Some of these results are doubtful; see the notes after them.", "structure": {"cell": {"a": 4.486, "b": 15.489, "c": 11.783}, "sites": [["K", "4c", 0, 0.2451, 0.25], ["Gd", "4a", 0, 0, 0], ["Cd", "4c", 0, 0.5357, 0.25], ["Te", "4c", 0, 0.9221, 0.25], ["Te", "8f", 0, 0.365, 0.5527]], "relaxed_in": "r²SCAN+rVV10", "starting_structure": "a calculated one from the Alexandria database"}, "values": {"sites": {"K": {"Vzz_1e21_V_per_m2": 0.3, "asymmetry": 0.88, "Vzz_axis": "along b", "isotope": "39K", "quadrupole_coupling_size_MHz": 0.443, "highest_NQR_line_MHz": 0.248}, "Gd": {"Vzz_1e21_V_per_m2": 8.32, "asymmetry": 0.08, "isotope": "155Gd", "quadrupole_coupling_size_MHz": 255, "highest_NQR_line_MHz": 128}, "Cd": {"Vzz_1e21_V_per_m2": -4.72, "asymmetry": 0.57}, "Te1": {"Vzz_1e21_V_per_m2": -13.3, "asymmetry": 0.77}, "Te2": {"Vzz_1e21_V_per_m2": 24.9, "asymmetry": 0.09}}}, "ground_state": {"method": "r²SCAN+rVV10", "program": "dft", "energy_above_hull_meV_per_atom": 18, "magnetic_order": "antiferromagnetic"}, "notes_on_the_results": {"notes": ["Where the asymmetry is near 1, Vzz's sign and axis say little.", "The remaining notes are on the crystal's structure and ground state.", "The ground state's band edges weren't searched for again with spin–orbit coupling, so its gap with that may be too wide."]}, "run_times": {"this_property": ["r²SCAN+rVV10 single point with electric field gradients (24 atoms, 72 k-points, spin-polarised): 4.0 min on 16 vCPUs (Intel Xeon)."]}}